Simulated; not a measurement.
{"formula": "In2TeSe4", "space_group": "I4/m", "property": "Bader charges", "method": {"name": "r²SCAN+rVV10, with Bader's analysis of the density", "program": "our DFT code", "known_error": "In our tests on over 100 crystals, our DFT code's and VASP's mean charges of an element differed by 0.01 e in the median, and by about 0.3 e at most, in perchlorates, where our DFT code's match a calculation with all the electrons."}, "notes": ["A Bader charge is not an oxidation state: in a salt it's usually smaller, and in an alloy it also counts how the atoms share the space.", "Our own script averages the atoms' charges, and gives any maximum of the density on a bond between two like atoms of a non-metal or metalloid to those atoms.", "The values leave out spin–orbit coupling.", "The remaining notes are on the crystal's structure and ground state.", "The gap in r²SCAN+rVV10 is typically 20 to 30% too narrow, by our tests."], "values": {"mean_charges_e": {"In": 1.14, "Te": 0.43, "Se": -0.68}, "mean_basin_volumes_Å3": {"In": 19.0, "Te": 34.2, "Se": 31.8}}, "structure": {"cell": {"a": 7.566, "c": 6.965}, "sites": [["In", "4d", 0, 0.5, 0.25], ["Te", "2a", 0, 0, 0], ["Se", "8h", 0.1891, 0.3236, 0]], "relaxed_in": "r²SCAN+rVV10", "starting_structure": "a calculated one from the Alexandria database"}, "ground_state": {"method": "r²SCAN+rVV10", "program": "our DFT code", "energy_above_hull_meV_per_atom": 0, "magnetic_order": "none"}, "run_times": {"this_property": ["Our DFT code, r²SCAN+rVV10 single point with Bader charges (7 atoms, 192 k-points): 16 s on 4 vCPUs (AMD EPYC)."]}}